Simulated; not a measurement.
{"property": "capture of carriers at a defect's level", "host": "silicon", "formula": "Si", "space_group": "Fd-3m", "defect": "Ta on a site of Si", "symbol": "Ta_Si", "level": "(0/-1)", "series": ["Capture at the levels of Ta_Si in silicon", "Capture at the (0/-1) level of Ta_Si in silicon, alone and with a neighbouring defect", "Capture at the (0/-1) level of defects on a site of Si in silicon", "Capture at the (0/-1) level of Ta on a group-IV site, in several hosts"], "method": "Every value is calculated by DFT, and not measured, in our plane-wave PAW DFT code. Each is under its method's name: the screened hybrid HSE06; DD-r²SCAN, which is r²SCAN with a share of 1/ε∞ = 0.089 of unscreened exact exchange; the middle-range hybrid HISS; or plain r²SCAN, whose gap is too narrow. The cell has 216 sites, on r²SCAN's lattice, with a shifted 2×2×2 k-mesh and smooth cutoffs centred on 300 eV (HSE06 and HISS) and 330 eV (DD-r²SCAN and r²SCAN). Each charge's start came from a search of many sites, shapes and spins in r²SCAN and HSE06. HSE06 relaxed those starts. To find two states that a downhill path joins, one charge's structure is then given the other charge and relaxed. Each method relaxed both states at those spins, and followed each along the line through the minima, with closed shells kept unpolarised. Lower electronic states were searched for at both minima's structures, and not at the other points. The points take a looser SCF tolerance than the default, which moved a test's energy by under 0.2 meV. Where the carrier leaves its orbital on the defect, the difference of the two curves is extended as a straight line. Levels have Kumagai and Oba's correction (Phys. Rev. B 89, 195205), and count from that method's own band edges. Cross-sections follow Alkauskas, Yan and Van de Walle (Phys. Rev. B 90, 075202), on each method's anharmonic curves. All take HSE06's electron–phonon coupling with the bands within 26 meV of the edge, uncorrected for the cell's charge, and a point charge's Sommerfeld factor at HSE06's harmonic mean mass. That analysis is by our own code. There is no spin–orbit coupling, dispersion term, vibrational entropy or narrowing of the gap by vibrations.", "lab_check": {"result": "This kind missed most of the marks that were set before it was compared with measurements. Only its levels passed. The figures are HSE06's, mostly for Si, Ge and GaN, and no gate oxide or silicon nitride was checked.", "levels": "Passed in HSE06 and DD-r²SCAN, and missed in the other two. 55 of 57 were found, and missed by 0.13 eV on average (10% of the gap), and by up to 0.67. DD-r²SCAN's missed by 0.13, HISS's by 0.18 and r²SCAN's by 0.28. Differences within a host missed by 0.14 eV, which is 90% of their mean size, though those over 0.2 eV had the right sign in 93% of pairs. The only three in oxides (Ga₂O₃ and ZnO) were all about 0.4 eV too shallow (34 to 71% of their depth). HSE06's gaps of GaN and AlN are 8% too narrow, and the other hybrids' 5 to 16% too wide. Oxides' gaps may be further off.", "relaxation_energies": "Missed. 20 were too large by 0.17 eV on average (53% of the measured mean), as an offset and not a factor, and the other hybrids' were larger still. In GaN about 0.07 eV of that comes from how the measured ones are defined. Changes within a host were good to 28%, and those over 0.1 eV had the right sign in 96% of pairs. Ten phonon energies were 37% too low, largely as they leave out the ions beyond the cell.", "light": "Missed. All 16 energies were too low, by 0.45 eV on average (17%; DD-r²SCAN's missed by 12% and HISS's by 11%) and by up to 1.3 in ZnO, though changes over 0.2 eV within a host all had the right sign. Ten widths in GaN were within 11% on average, but their order was unreliable.", "cross_sections": "Missed badly. 30 of 44 got a value. The 16 that release under three times their relaxation energy were off by a median factor of 10, and by up to 10⁵. The other 14 were off by a median factor of about 6,000, and by up to 10¹⁰ or more, nearly all too low, as were all 7 at attractive centres.", "barriers": "Missed. The cross-sections' own had a value for only 11, which missed by 0.02 eV on average, or as much as their size. Of the 16 classical barriers on the curves, 8 were under 0.1 eV, and the rest were 0.12 to 2.3 eV. So a high barrier or a small cross-section here doesn't show that the real capture is slow."}, "known_error": "A random sample, of 69 levels of 25 defects, was repeated in HSE06 in a cell about twice as large, at one k-point. In gaps over 2 eV the levels moved by 0.3% of the gap on average, the relaxation energies by 1.5% of their mean and the barriers by 5% of theirs. In narrower gaps those were 1.3%, 7% and 27%, the last mostly in a few cases. Cross-sections typically moved under twofold, but at worst by over 10⁵ (in Ge). By the later, fuller set of those repeats, about one in nine distances between the minima, and one in seven Huang–Rhys factors, moved by 10% or more. Searching 26 crossings in all coordinates changed their barriers by about 20% of their mean, and lowered 5 by over 0.1 eV. In a small cell, VASP's HSE06 repeated 172 sums of the two relaxation energies to 0.3% of their mean in the wider gaps, and to 0.5% in the narrower. In one more it ended in another electronic state, and was 55% higher. A barrier that rests on an extended curve is rough. Searching 47 defects again, with three times the random moves, found a state that was over 0.1 eV lower at 5 of their 154 stable charges (3%), all in oxides.", "definitions": "Q is the mass-weighted distance along the straight line from the higher charge's minimum (x = 0) to the lower's (x = 1). A charge's relaxation energy is its energy at the other's structure above its own minimum. Its phonon energy is from the cell's curvature along Q about that minimum, and its Huang–Rhys factor counts the phonons in its relaxation. A barrier on the curves is the least classical energy at which the two states meet, with the carrier at its band's edge. Tunnelling or a crossing off the line can make a real activation energy far lower, and a repulsive centre's field adds to it. Marcus's is (released − λ)²/4λ, for the mean relaxation energy λ, where the two are within twofold. A capture is inverted if it releases more than the final charge's relaxation energy. Light's energies are vertical ones, between the level and that band's edge. They're given where they lie in the gap and both charges keep the carrier on the defect, and don't show that it glows. A width is at half height, for a Gaussian. It takes one vibration along the line for all those in the cell, and so is narrower than they would give wherever soft and stiff ones both take part. A cross-section is for direct capture by many phonons alone, into one final structure, and is the coefficient over √(3kT/m), with the density-of-states mass. It leaves out capture through excited or hydrogen-like states, other vibrations, Auger capture and light, so a real one can be far larger. The carrier is taken to be in its band, though many oxides trap holes by themselves. A host's atom between the sites, with an empty site beside it, has sometimes just swung aside by about 1 Å, with its bonds whole. A small v is a vacancy.", "band_gap_eV": {"HSE06": 1.14, "DD-r²SCAN": 1.15, "HISS": 1.42, "r²SCAN": 0.77}, "level_above_valence_band_eV": {"HSE06": 0.79, "DD-r²SCAN": 0.72, "HISS": 1.02, "r²SCAN": 0.51}, "distance_between_the_minima_u½Å": {"HSE06": 0.63, "DD-r²SCAN": 0.63, "HISS": 0.61, "r²SCAN": 0.61}, "longest_move_of_an_atom_Å": {"HSE06": 0.03, "DD-r²SCAN": 0.02, "HISS": 0.02, "r²SCAN": 0.02}, "states": [{"charge": 0, "net_spin_μB": 1, "structure_in_HSE06": "One Ta lies on a 4-fold site of Si, with 4 Si at 2.51 Å.", "relaxation_energy_eV": {"HSE06": 0.03, "DD-r²SCAN": 0.03, "HISS": 0.03, "r²SCAN": 0.03}, "phonon_energy_meV": {"HSE06": 26, "DD-r²SCAN": 26, "HISS": 28, "r²SCAN": 25}, "Huang_Rhys_factor": {"HSE06": 1.2, "DD-r²SCAN": 1.2, "HISS": 1.2, "r²SCAN": 1.1}}, {"charge": -1, "net_spin_μB": 2, "structure_in_HSE06": "One Ta lies on a 4-fold site of Si, with 4 Si at 2.49 Å.", "relaxation_energy_eV": {"HSE06": 0.03, "DD-r²SCAN": 0.03, "HISS": 0.03, "r²SCAN": 0.03}, "phonon_energy_meV": {"HSE06": 26, "DD-r²SCAN": 26, "HISS": 28, "r²SCAN": 25}, "Huang_Rhys_factor": {"HSE06": 1.2, "DD-r²SCAN": 1.2, "HISS": 1.3, "r²SCAN": 1.1}}], "electron_capture": {"reaction": "Ta_Si(0) + e⁻ → Ta_Si(-1)", "centre": "neutral", "energy_released_eV": {"HSE06": 0.35, "DD-r²SCAN": 0.42, "HISS": 0.39, "r²SCAN": 0.26}, "barrier_on_the_curves_eV": {"HSE06": 0.79, "DD-r²SCAN": 1.32, "HISS": 0.98, "r²SCAN": 0.5}, "Marcus's_barrier_eV": {"HSE06": 0.76, "DD-r²SCAN": 1.2, "HISS": 0.93, "r²SCAN": 0.47}, "emitted_light_eV": {"HSE06": 0.31, "DD-r²SCAN": 0.39, "HISS": 0.36, "r²SCAN": 0.23}, "its_width_at_0_K_eV": {"HSE06": 0.07, "DD-r²SCAN": 0.07, "HISS": 0.07, "r²SCAN": 0.06}, "absorbed_light_that_frees_the_carrier_eV": {"HSE06": 0.38, "DD-r²SCAN": 0.46, "HISS": 0.43, "r²SCAN": 0.29}, "doubts_on_the_cross_section": "In HSE06 the capture releases over three times its relaxation energy, where one vibration gives far too little, and other routes usually take over.", "direct_multiphonon_cross_section_at_300_K_cm²": {"HSE06": 4.3e-21, "DD-r²SCAN": 8.5e-24, "HISS": 4.6e-22, "r²SCAN": 3.7e-19}, "its_range_among_the_hybrids_in_decades": 2.7, "in_HSE06": {"coupling_eV_per_u½Å": 0.0086, "coupling_taken_at": "Ta_Si(-1)", "Sommerfeld_factor_at_300_K": 1.0, "coefficient_at_300_K_cm³_per_s": 9e-14, "cross_section_cm²": {"150 K": 2.9e-22, "450 K": 3.7e-20}, "its_activation_energy_near_300_K_eV": 0.13}}, "hole_capture": {"reaction": "Ta_Si(-1) + h⁺ → Ta_Si(0)", "centre": "attractive", "energy_released_eV": {"HSE06": 0.79, "DD-r²SCAN": 0.72, "HISS": 1.02, "r²SCAN": 0.51}, "barrier_rests_on_an_extended_curve_in": "HSE06, DD-r²SCAN, HISS and r²SCAN", "barrier_on_the_curves_eV": {"HSE06": "over 2.5", "DD-r²SCAN": "over 2.5", "HISS": "over 2.5", "r²SCAN": 2.18}, "Marcus's_barrier_eV": {"HSE06": "over 2.5", "DD-r²SCAN": "over 2.5", "HISS": "over 2.5", "r²SCAN": 2.02}, "emitted_light_eV": {"HSE06": 0.76, "DD-r²SCAN": 0.69, "HISS": 0.99, "r²SCAN": 0.48}, "its_width_at_0_K_eV": {"HSE06": 0.07, "DD-r²SCAN": 0.07, "HISS": 0.07, "r²SCAN": 0.06}, "absorbed_light_that_frees_the_carrier_eV": {"HSE06": 0.82, "DD-r²SCAN": 0.76, "HISS": 1.06, "r²SCAN": 0.54}, "doubts_on_the_cross_section": "In HSE06 the capture releases over three times its relaxation energy, where one vibration gives far too little, and other routes usually take over. The coupling along the line is very weak, as it is where symmetry forbids it, so other vibrations, or a band just past the edge, may carry the capture. An attractive centre often captures much faster through its hydrogen-like states.", "direct_multiphonon_cross_section_at_300_K_cm²": {"HSE06": "under 1e-24", "DD-r²SCAN": "under 1e-24", "HISS": "under 1e-24", "r²SCAN": "under 1e-24"}, "in_HSE06": {"coupling_eV_per_u½Å": 0.0001, "coupling_taken_at": "Ta_Si(0)", "Sommerfeld_factor_at_300_K": 6.9}}, "agreement_between_methods": {"the_level_lies": {"in the gap's upper half": "HSE06, DD-r²SCAN, HISS and r²SCAN"}, "the_lower_barrier_on_the_curves_is": {"the electron's": "HSE06, DD-r²SCAN, HISS and r²SCAN"}, "the_electron's_capture_is": {"inverted": "HSE06, DD-r²SCAN, HISS and r²SCAN"}, "the_hole's_capture_is": {"inverted": "HSE06, DD-r²SCAN, HISS and r²SCAN"}, "range_of_λ_among_the_hybrids_as_percent_of_its_mean": 8}, "atoms_in_HSE06": {"orbital_that_takes_the_carrier": "By Löwdin's projections at x = 0.5 and one k-point, which can make like atoms differ, it has 69% on Ta1 (mostly d), and 3% on the half of the atoms that is furthest from the defect.", "bonds_and_near_distances_that_change_most_Å_from_0_to_-1": ["Si1–Ta1 2.509 → 2.493", "Si2–Ta1 2.509 → 2.493", "Si3–Ta1 2.509 → 2.493", "Si4–Ta1 2.509 → 2.493", "Si7–Si8 2.356 → 2.345", "Si9–Si6 2.356 → 2.345"], "columns": "atom | place at x = 0, in Å from the defect's middle | move to x = 1, in Å | moments at x = 0 and 1, in μB", "nearest_atoms": ["Ta1 | 0.00 0.00 0.00 | 0.00 0.00 0.00 | 0.70 1.25", "Si1 | 1.44 -1.44 -1.46 | 0.00 0.00 0.02 | 0.03 0.07", "Si2 | 1.44 1.44 1.46 | 0.00 0.00 -0.02 | 0.03 0.07", "Si3 | -1.44 -1.44 1.46 | 0.00 0.00 -0.02 | 0.03 0.07", "Si4 | -1.44 1.44 -1.46 | 0.00 0.00 0.02 | 0.03 0.07", "Si5 | -2.74 -2.74 -0.01 | -0.01 -0.01 0.02 | 0.00 0.02", "Si6 | 2.74 2.74 -0.01 | 0.01 0.01 0.02 | 0.00 0.02", "Si7 | 2.74 -2.74 0.01 | 0.01 -0.01 -0.02 | 0.00 0.02", "Si8 | 4.09 -4.09 -1.36 | 0.01 -0.01 0.00 | 0.00 0.00", "Si9 | 4.09 4.09 1.36 | 0.01 0.01 0.00 | 0.00 0.00"]}, "curves_in_HSE06": {"columns": "x | Q in u½Å | the cell's energy in eV above its own minimum, of Ta_Si(0) | of Ta_Si(-1). Brackets mark a point that the curve leaves out, as one charge's electrons are changing their state there or before it, and a dash one that wasn't obtained.", "points": ["-9.12 | -5.77 | 2.591 | 3.160", "-6.65 | -4.20 | 1.395 | 1.837", "-4.33 | -2.74 | 0.597 | 0.904", "-2.08 | -1.32 | 0.139 | 0.305", "0.00 | 0.00 | 0.000 | 0.032", "0.50 | 0.32 | 0.008 | 0.008", "1.00 | 0.63 | 0.032 | 0.000", "3.08 | 1.95 | 0.307 | 0.141", "5.28 | 3.34 | (0.804) | 0.602", "7.51 | 4.75 | – | 1.401", "9.86 | 6.24 | – | 2.601"]}, "host_crystal": {"primitive_cell_Å": ["0.0000 2.7221 -2.7221", "-2.7221 -2.7221 0.0000", "0.0000 2.7221 2.7221"], "supercell_matrix": [[-3, -6, -3], [-3, 0, 3], [-3, 0, -3]], "nearest_image_Å": 16.3, "means_over_directions_in_HSE06": {"optical_permittivity": 11.22, "static_permittivity": 11.2}, "masses_of_one_band_and_valley_in_HSE06": {"electron": {"density_of_states": 0.32, "harmonic_mean": 0.26}, "hole": {"density_of_states": 0.57, "harmonic_mean": 0.22}}}, "run_times": ["HSE06 relaxation and search for lower electronic states in our DFT code, 3 runs (216 atoms): 38 to 71 s each on one H200.", "HSE06 in our DFT code: both charges' relaxations, the points of both curves, and the searches for lower electronic states (216 atoms): 388 s on one H200.", "HSE06 relaxation of the perfect supercell, and band edges in the primitive cell, in our DFT code (216 atoms): 23 s on one H200.", "HSE06 electron–phonon couplings with the band edges in our DFT code (216 atoms): 304 s on one H200.", "DD-r²SCAN in our DFT code: both charges' relaxations, the points of both curves, and the searches for lower electronic states (216 atoms): 477 s on one H200.", "DD-r²SCAN relaxation of the perfect supercell, and band edges in the primitive cell, in our DFT code (216 atoms): 18 s on one H200.", "HISS in our DFT code: both charges' relaxations, the points of both curves, and the searches for lower electronic states (216 atoms): 394 s on one H200.", "HISS relaxation of the perfect supercell, and band edges in the primitive cell, in our DFT code (216 atoms): 29 s on one H100.", "r²SCAN in our DFT code: both charges' relaxations, the points of both curves, and the searches for lower electronic states (216 atoms): 2,981 s on 32 vCPUs (AMD EPYC).", "r²SCAN relaxation of the perfect supercell, and band edges in the primitive cell, in our DFT code (216 atoms): 31 s on 32 vCPUs (AMD EPYC)."]}